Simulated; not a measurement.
{"formula": "HfO2", "space_group": "Fm-3m", "property": "point defect", "of": {"defect": "O vacancy"}, "method": {"name": "r²SCAN supercell at one k-point, searched from several starting structures in PBEsol, corrected for its size, and set against HSE06's band edges", "program": "VASP 6.6.1, with our DFT code for the band edges and the permittivity, and pydefect 0.10.1 for the correction", "known_error": "Seven anion vacancies' levels were 0.6 eV from measured ones on average; formation energies were 0.5 eV off for Schottky and Frenkel pairs, nearly all in halides, and a like calculation of neutral oxygen vacancies was 0.8 eV off."}, "notes": ["The remaining notes are on the crystal's structure and ground state.", "The gap in r²SCAN is typically 20 to 30% too narrow, by our tests."], "caution": "Some of these results are doubtful; see the notes after them.", "values": {"stable_charges": null, "transition_levels": null, "formation_energy_with_fermi_level_at_valence_band_top_eV": null, "formation_energy_with_fermi_level_in_mid_gap_eV": null}, "structure": {"cell": {"a": 5.058}, "sites": [["Hf", "4a", 0, 0, 0], ["O", "8c", 0.25, 0.25, 0.25]], "relaxed_in": "r²SCAN", "starting_structure": "a calculated one from the Materials Project"}, "ground_state": {"method": "r²SCAN", "program": "our DFT code", "energy_above_hull_meV_per_atom": 81, "magnetic_order": "none"}, "notes_on_the_results": {"notes": ["Charges from +2 to −4 were calculated, in a supercell of 60 atoms whose images lie 9.5 Å apart. There, at one mean-value k-point, away from Γ, VASP relaxed 15 defect structures with PBEsol, and then, with r²SCAN, the best at each charge that the defect held. A relaxation stops, often at its first step in the second functional, once it is predicted to gain under 4 meV more in the first or 8 meV in the second, and that gain is counted. One that runs out of steps may have up to 50 meV left. The size correction (after Kumagai and Oba) uses a static permittivity of 35.", "The band edges are HSE06's, by our DFT code, 5.4 eV apart. Aligned by the mean electrostatic potential, HSE06's valence-band top lies 0.68 eV below r²SCAN's, and its conduction-band bottom 0.41 eV above r²SCAN's, whose gap is 4.32 eV with the supercell's settings. These values leave out spin–orbit coupling, which hardly changes the ground state's gap. Unless it is said below, a deep level stays put while those edges move, so its depth changes by that edge's shift.", "The defect's levels aren't settled, since at a charge of −4 the whole cell rearranged. Started from the same rearrangement, the perfect supercell falls by 1.27 eV in PBEsol, so at the search's rough settings the crystal itself isn't stable.", "The study goes on without counting those runs of the defect, so none of the numbers below is settled. That leaves no calculated state at a charge of −4, though one there may be stable. It may lie far lower, so any formation energy below may be far too high, and any charge beyond those that were calculated is a guess. Started from the distortion around one of the defect's states, the perfect supercell falls by 1.27 eV in PBEsol, and each state's energy may hold a gain of that kind. As the Fermi level rises through the gap, the defect's charge goes from +2 to +1, then 0, then −1, then −2, then −3. (+2/+1) lies 3.37 eV above the valence-band top and 2.04 eV below the conduction-band bottom. (+1/0) lies 3.92 eV above the valence-band top and 1.49 eV below the conduction-band bottom. (0/−1) lies 4.66 eV above the valence-band top and 0.75 eV below the conduction-band bottom. (−1/−2) lies 4.69 eV above the valence-band top and 0.72 eV below the conduction-band bottom. (−2/−3) lies 4.83 eV above the valence-band top and 0.58 eV below the conduction-band bottom.", "At a charge of +2, its 4 nearest Hf (at first 2.19 Å away) move about 0.15 Å outwards, and its 6 nearest O (at first 2.53 Å away) move about 0.25 Å inwards. At a charge of +1, with one unpaired electron and 55% of the atoms' spin on two Hf, its 4 nearest Hf (at first 2.19 Å away) move about 0.1 Å outwards, and its 6 nearest O (at first 2.53 Å away) move by up to 0.2 Å outwards and 0.4 Å inwards. At a charge of 0, its 4 nearest Hf (at first 2.19 Å away) move about 0.05 Å inwards, and its 6 nearest O (at first 2.53 Å away) move by up to 0.2 Å outwards and 0.3 Å inwards. At a charge of −1, with one unpaired electron and 54% of the atoms' spin on two Hf, its 4 nearest Hf (at first 2.19 Å away) move by up to 0.2 Å inwards, and its 6 nearest O (at first 2.53 Å away) move by up to 0.2 Å outwards and 0.3 Å inwards. At a charge of −2, its 4 nearest Hf (at first 2.19 Å away) move by up to 0.3 Å inwards, and its 6 nearest O (at first 2.53 Å away) move by up to 0.2 Å outwards and 0.4 Å inwards.", "Formation energy, not settled: −2.68 eV with the Fermi level in mid-gap (−8.09 eV at the valence-band top and −2.85 eV at the conduction-band bottom), under the conditions of growth that favour the defect most, with a chemical potential, counted from the element at 0 K, of −5.53 eV for O, in equilibrium with solid Hf₃O (structure by analogy). Under the conditions that favour it least, it costs 4.43 eV more. Where the energy is below zero, the defect would form until it had moved the Fermi level.", "At a charge of +1 the defect can capture a hole from the valence-band top, which frees 3.37 eV. Its luminescence isn't settled, since its levels aren't, so these numbers are only for information. The atoms then move, by 6.8 amu^½ Å in mass-weighted distance, and give 0.65 eV to phonons, so the emission peaks at 2.72 eV. Of that relaxation, 0.29 eV is the correction for the cell's size, mostly for the ions' polarisation beyond it. The motion and its forces are only those within the cell. By the forces that set off that motion, the phonons' mean energy is 77 meV, and so the Huang–Rhys factor is 8.5. That makes the band 0.53 eV wide at half its height in the cold, and 0.55 eV at 300 K. The two states' parabolas cross 2.9 eV up, which is the classical barrier to capture without light. Any error in HSE06's gap passes into these energies.", "At a charge of −4 at least one starting structure didn't settle, or rearranged the whole cell, and is left out. At a charge of −3 the defect has more electrons than its kind usually holds. The extra electrons may be trapped on the host's atoms beside it, and no run shows whether they would be lower if trapped far away.", "These further numbers aren't settled. A state at a charge of −4 isn't counted, since the whole cell rearranged. If it is counted, then by r²SCAN's own states, at +2, +1, 0, −1, −2, −3 and −4, (−2/−4) lies 0.63 eV below the conduction-band bottom. A rearranged cell's energy may include the 1.27 eV that the perfect supercell gains too.", "The remaining notes are on the crystal's structure and ground state.", "The crystal lies 81 meV per atom above another structure of this formula, a measured one (COD 1528988) in space group P2_1/c."]}, "run_times": {"this_property": ["Our DFT code, r²SCAN single point (3 atoms, 7×7×7 k-mesh): 4 s on 4 vCPUs (Intel Xeon Platinum 8259CL).", "Our DFT code, HSE06 single point with band energies (3 atoms, 6×6×6 k-mesh, bands at 2 k-points): 8 s on 16 vCPUs (Intel Xeon).", "Our DFT code, r²SCAN single point with band energies (3 atoms, 8×8×8 k-mesh, bands at 4 k-points): 2 s on 4 vCPUs (Intel Xeon 6975P-C).", "Our DFT code, r²SCAN DFPT Γ-point phonons, permittivity and Born charges with their ground state (3 atoms, 7×7×7 k-mesh, further k-points of its own for the field's response): 9 s on 4 vCPUs (AMD EPYC).", "pydefect, finite-size charge corrections, 21 runs: 2 to 3 s each on 4 vCPUs, summing to 44 s.", "Its runs, timed or not, include those on the perfect crystal, and any on an element, but not those behind its hull of competing phases."]}}